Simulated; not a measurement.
{"formula": "CaAl2O4", "space_group": "P2_1/m", "property": "point defect", "of": {"defect": "Si on Al's site", "site": ["Al", "2e", 0.8442, 0.25, 0.8877]}, "method": {"name": "DD-RSH-CAM supercell at one k-point, with the atoms held where r²SCAN left them after a search in PBEsol, and corrected for its size", "program": "VASP 6.6.1, with our DFT code for the band gap and the permittivities, and pydefect 0.10.1 for the correction", "known_error": "Seventeen donors' levels were 0.19 eV from measured ones on average, but the six deeper than 0.1 eV were 0.4 off and the worst 1.7."}, "notes": ["VASP then ran DD-RSH-CAM on four of the defect's structures and on the perfect cell, with the atoms held. Those are the states that were stable in r²SCAN or might become so, and the hybrid hasn't tested any other charge. The valence-band top is the perfect cell's highest level, moved by r²SCAN's step from its k-point to the true top, and the gap of 8.8 eV is DD-RSH-CAM's by our DFT code. DD-RSH-CAM's share of exact exchange falls from 100% at short range to 32% at long range, which is the inverse of the crystal's electronic permittivity, and is half way between at 0.3 Å.", "Only the nearest neighbours are listed, so longer bonds may be left out.", "The remaining notes are on the crystal's structure and ground state.", "The gap in r²SCAN is typically 20 to 30% too narrow, by our tests."], "caution": "Some of these results are doubtful; see the notes after them.", "values": {"host_band_gap_eV": 8.77, "stable_charges": [1, 0, -1], "further_charges_may_be_stable": true, "transition_levels": [{"charges": "+1/0", "above_valence_band_eV": 7.93, "below_conduction_band_eV": 0.84}, {"charges": "0/-1", "above_valence_band_eV": 8.16, "below_conduction_band_eV": 0.61}]}, "structure": {"cell": {"a": 5.559, "b": 3.762, "c": 7.052, "beta": 101.4}, "sites": [["Ca", "2e", 0.2312, 0.25, 0.4282], ["Al", "2e", 0.3464, 0.25, 0.8712], ["Al", "2e", 0.8442, 0.25, 0.8877], ["O", "2e", 0.0424, 0.25, 0.6969], ["O", "2e", 0.1433, 0.25, 0.0746], ["O", "2e", 0.5568, 0.25, 0.6934], ["O", "2e", 0.6421, 0.25, 0.0715]], "relaxed_in": "r²SCAN", "starting_structure": "a calculated one from the Materials Project"}, "ground_state": {"method": "r²SCAN", "program": "our DFT code", "energy_above_hull_meV_per_atom": 0, "magnetic_order": "none"}, "notes_on_the_results": {"notes": ["Charges from +1 to −1 were calculated, in a supercell of 112 atoms whose images lie 11.0 Å apart. There, at one mean-value k-point, away from Γ, VASP relaxed ten defect structures with PBEsol, and then, with r²SCAN, the best at each charge that the defect held. A relaxation stops, often at its first step in the second functional, once it is predicted to gain under 4 meV more in the first or 8 meV in the second, and that gain is counted. One that runs out of steps may have up to 50 meV left. The size correction (after Kumagai and Oba) uses a static permittivity of 8.9 to 10.4 by axis. Of two sites it is on the one that is lowest at a charge of +1, by 0.01 eV in PBEsol. Its other charges were started only there, and on another site its levels may differ.", "As the Fermi level rises through the gap, the defect's charge goes from +1 to 0, then −1. (+1/0) lies 7.93 eV above the valence-band top and 0.84 eV below the conduction-band bottom. (0/−1) lies 8.16 eV above the valence-band top and 0.61 eV below the conduction-band bottom.", "Counting from the valence-band top, the study from r²SCAN's energies, in HSE06's gap of 6.9 eV, has (+1/0) at 6.04 eV. That puts (+1/0) 0.84 eV below HSE06's conduction-band bottom. That study's energy at a charge of 0 isn't plain r²SCAN's, whose self-interaction tends to spread a carrier. The trapped electron's energy is taken from its orbital, as calculated in the same structure without that carrier. Not all of that study's levels are settled.", "At a charge of +1, it has 6 O at 1.78 to 1.83 Å, where Al had 6 O at 1.88 to 1.91 Å. At a charge of 0, with one unpaired electron and 60% of the atoms' spin on three Ca, it has 6 O at 1.77 to 1.85 Å, where Al had 6 O at 1.88 to 1.91 Å. At a charge of −1, it has 4 O at 1.74 to 1.98 Å, where Al had 6 O at 1.88 to 1.91 Å.", "With self-interaction taken out, the study in r²SCAN traps an electron 0.84 eV from the conduction-band bottom, at a charge of 0. Methods can differ by half an eV or more on such a carrier, even on one structure.", "No starting structure put a second electron into the first one's distortion, so a state with two may lie lower than any here, which would deepen its level or add one.", "The charge 0 is stable by only 0.12 eV, which is within this method's error, so it may not be stable at all. In the study in r²SCAN, the last electron at a charge of −1 is bound hardly more deeply, if at all, than one that traps itself in the perfect crystal, which gains 0.47 eV with its self-interaction avoided. So it may belong or pass to the host, and that charge may not be stable. In our tests on nine oxides of Zn, Cd or main-group metals, DD-RSH-CAM's gap was always wider than the measured one, by 0.7 eV on average. So this gap may be too wide, and levels may lie nearer one edge or both than is given."]}, "run_times": {"this_property": ["Our DFT code, r²SCAN DFPT permittivity and Born charges with their ground state (14 atoms, 60 k-points, further k-points of its own for the field's response): 9 s on 16 vCPUs (AMD EPYC).", "Our DFT code, RPA@r²SCAN dielectric matrix at one q-point with its ground state (14 atoms, 4 k-points, 1,298 empty bands, 150 eV screening cutoff): 14 s on 16 vCPUs (AMD EPYC).", "Our DFT code, DD-RSH-CAM single point (14 atoms, 36 k-points): 20 s on 16 vCPUs (AMD EPYC).", "Our DFT code, DD-RSH-CAM's screened stand-in single point with band energies (14 atoms, 36 k-points, bands at 4 k-points): 32 s on 16 vCPUs (AMD EPYC).", "Our DFT code, r²SCAN single point (14 atoms, 60 k-points): 4 s on 4 vCPUs (AMD EPYC).", "Our DFT code, HSE06 single point with band energies (14 atoms, 36 k-points, bands at 4 k-points): 27 s on 16 vCPUs (AMD EPYC).", "Our DFT code, r²SCAN single point with band energies (14 atoms, 128 k-points, bands at 4 k-points): 10 s on 4 vCPUs (AMD EPYC).", "Our DFT code, r²SCAN DFPT Γ-point phonons, permittivity and Born charges with their ground state (14 atoms, 60 k-points, further k-points of its own for the field's response): 17 s on 16 vCPUs (AMD EPYC).", "pydefect, finite-size charge corrections, 15 runs: 2 to 3 s each on 4 vCPUs, summing to 34 s.", "Its runs, timed or not, include those on the perfect crystal, and the semilocal search for the defect's structures."]}}